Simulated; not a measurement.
{"formula": "ScCo4Zn8", "space_group": "I4/mmm", "property": "plasma frequency and Fermi velocity", "method": {"name": "r²SCAN", "program": "The DFT code and BoltzTraP2 26.3.1", "known_error": "In our tests on 28 metals, its plasma frequencies missed the measured ones by 13% in the median and were mostly too high, most of all in the magnets Fe and FeSn, at 1.7 and 2.6 times the measured."}, "notes": ["BoltzTraP2 interpolated the bands from 5593 irreducible k-points. The sums over the Fermi surface are at 300 K, without spin–orbit coupling. The plasma frequency is Drude's, unscreened. All electrons are taken to have one mean free path λ, which isn't calculated. Correlations that make electrons heavier are left out.", "These are the figures of the magnetic order that is given, and can change much with that order.", "The remaining notes are on the crystal's structure and ground state.", "r²SCAN puts the magnetic metals Cr, Fe and Co too low in energy beside many of their compounds, so one that has been made can seem unstable, most of all where that element is among its competing phases.", "r²SCAN can give a metal moments that are too large, or that the real one lacks, and can choose the wrong order."], "structure": {"cell": {"a": 8.533, "c": 4.857}, "sites": [["Sc", "2a", 0, 0, 0], ["Co", "8f", 0.25, 0.25, 0.25], ["Zn", "8i", 0.3352, 0, 0], ["Zn", "8j", 0.2789, 0.5, 0]], "relaxed_in": "r²SCAN", "starting_structure": "a calculated one from the Alexandria database"}, "values": {"plasma_frequency_eV": 3.99, "rms_fermi_velocity_1e5_m_per_s": 4.46, "resistivity_times_mean_free_path_1e-16_ohm_m2": 15.6, "lowest_plasma_frequency_eV": 3.08, "highest_plasma_frequency_eV": 4.38, "resistivity_times_mean_free_path_along_best_axis_1e-16_ohm_m2": 13.2, "resistivity_times_mean_free_path_along_worst_axis_1e-16_ohm_m2": 24.6, "spin_polarisation_of_current_percent": 45}, "ground_state": {"method": "r²SCAN", "program": "dft", "energy_above_hull_meV_per_atom": 8, "magnetic_order": "ferromagnetic"}, "notes_on_the_results": {"notes": ["The plasma frequency is 4.38 eV in the ab plane and 3.08 along c, with a root mean square of 3.99.", "The resistivity times λ is 13.2 × 10⁻¹⁶ Ω m² in the ab plane and 24.6 along c, with a harmonic mean of 15.6.", "The mean plasma frequency is 3.40 eV for the majority spin and 2.10 eV for the minority spin, which add in squares. In these sums the two spins have 0.22 and 0.19 states per eV and atom, with root-mean-square velocities of 5.17 and 3.46 × 10⁵ m/s. With one relaxation time, the current's spin polarisation is 45%, in favour of the majority spin."]}, "run_times": {"this_property": ["r²SCAN single point with band energies, 23 runs (13 atoms, 640 k-points, spin-polarised): from 20 s (bands at 60 k-points) to 53 s (bands at 622 k-points) on 16 vCPUs (AMD EPYC), summing to 16 min.", "BoltzTraP2, band interpolation and Boltzmann transport, 5 runs (13 atoms): from 5 s (13 bands, 60 irreducible k-points) to 33 s (14 bands, 2,055 irreducible k-points) on 4 vCPUs (AMD EPYC), summing to 66 s.", "BoltzTraP2, band interpolation and Boltzmann transport (13 atoms, 14 bands, 5,593 irreducible k-points): 2.5 min on 32 vCPUs (Intel Xeon).", "Together these used 5.8 vCPU-hours."]}}